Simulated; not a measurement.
{"formula": "AgAlS2", "space_group": "P3m1", "property": "point defect", "of": {"defect": "S vacancy", "site_is_one_of": [["S", "1a", 0, 0, 0.6462], ["S", "1c", "2/3", "1/3", 0.2614]]}, "method": {"name": "HSE06 supercell at one k-point, with the atoms held where r²SCAN left them after a search in PBEsol, and corrected for its size", "program": "VASP 6.6.1, with our DFT code for the band gap and the permittivities, and pydefect 0.10.1 for the correction", "known_error": "Seven anion vacancies' levels were 0.5 eV from measured ones on average."}, "notes": ["Charges from +2 to 0 were calculated, in a supercell of 48 atoms whose images lie 9.8 Å apart. There, at one mean-value k-point, away from Γ, VASP relaxed eight defect structures with PBEsol, and then, with r²SCAN, the best at each charge that the defect held. A relaxation stops, often at its first step in the second functional, once it is predicted to gain under 4 meV more in the first or 8 meV in the second, and that gain is counted. One that runs out of steps may have up to 50 meV left. The size correction (after Kumagai and Oba) uses a static permittivity of 10 to 33 by axis.", "The remaining notes are on the crystal's structure and ground state.", "The measured crystal that matches it was made under high pressure, and may be only metastable at normal pressure.", "A real form can lie above another if it is made at high pressure or temperature. DFT can also misrank two forms, as r²SCAN puts rutile above anatase, and hcp Co above bcc.", "r²SCAN puts Cu's and Ag's filled d levels too high, so such a compound's gap is typically 0.6 to 1.1 eV too narrow, and can close."], "caution": "Some of these results are doubtful; see the notes after them.", "structure": {"cell": {"a": 3.517, "c": 6.852}, "sites": [["Ag", "1a", 0, 0, 0], ["Al", "1b", "1/3", "2/3", 0.4652], ["S", "1a", 0, 0, 0.6462], ["S", "1c", "2/3", "1/3", 0.2614]], "relaxed_in": "r²SCAN", "starting_structure": "a measured one from the Crystallography Open Database"}, "values": {"host_band_gap_eV": 2.84, "stable_charges": [2, 0], "further_charges_may_be_stable": true, "transition_levels": [{"charges": "+2/0", "above_valence_band_eV": 1.77, "below_conduction_band_eV": 1.08}]}, "ground_state": {"method": "r²SCAN", "program": "our DFT code", "energy_above_hull_meV_per_atom": 74, "magnetic_order": "none"}, "notes_on_the_results": {"notes": ["The perfect crystal gains by a distortion that a defect or a carrier set off in another calculation, so it is probably unstable at 0 K, and these numbers are for the undistorted form.", "VASP then ran HSE06 on three of the defect's structures and on the perfect cell, with the atoms held. Those are the states that were stable in r²SCAN or might become so, and the hybrid hasn't tested any other charge. The valence-band top is the perfect cell's highest level, moved by r²SCAN's step from its k-point to the true top, and the gap of 2.8 eV is HSE06's by our DFT code.", "As the Fermi level rises through the gap, the defect's charge goes from +2 to 0. (+2/0) lies 1.77 eV above the valence-band top and 1.08 eV below the conduction-band bottom. It takes more than one electron at once (negative U), and there the charge +1 lies 0.19 eV higher. No negative state was found to be stable in the gap.", "Counting from the valence-band top, the study from r²SCAN's energies, in the same gap, has (+2/0) at 1.73 eV.", "At a charge of +2, its 3 nearest Al (at first 2.46 Å away) move about 0.25 Å outwards, and its 3 nearest Ag (at first 2.71 Å away) move about 0.6 Å outwards. At a charge of 0, its 3 nearest Al (at first 2.46 Å away) move about 0.1 Å outwards, and its 3 nearest Ag (at first 2.71 Å away) move by 0.5 to 0.7 Å inwards.", "At a charge of 0 at least one starting structure didn't settle, or rearranged the whole cell, and is left out. It didn't settle on every site, so a lower one may have been missed. No run was made at a negative charge, since the search stops where PBEsol shows no level of the defect's own for more electrons, so such a state isn't ruled out.", "HSE06 often makes so wide a gap too narrow, by a few tenths of an eV or, in the widest, by over 2 eV, so levels may lie further from one edge or both than is given, and one just inside the true gap may be missed.", "The remaining notes are on the crystal's structure and ground state.", "The crystal lies 74 meV per atom above another structure of this formula, a measured one (COD 1509153) in space group I-42d."]}, "run_times": {"this_property": ["Our DFT code, r²SCAN single point (4 atoms, 196 k-points): 4 s on 4 vCPUs (AMD EPYC).", "Our DFT code, HSE06 single point with band energies (4 atoms, 196 k-points, bands at 4 k-points): 24 s on 16 vCPUs (AMD EPYC).", "Our DFT code, r²SCAN single point with band energies (4 atoms, 320 k-points, bands at 4 k-points): 5 s on 4 vCPUs (AMD EPYC).", "Our DFT code, r²SCAN DFPT Γ-point phonons, permittivity and Born charges with their ground state (4 atoms, 243 k-points, further k-points of its own for the field's response): 32 s on 4 vCPUs (AMD EPYC).", "Our DFT code, r²SCAN DFPT Γ-point phonons with their ground state (4 atoms, 972 k-points): 10 s on 16 vCPUs (AMD EPYC).", "pydefect, finite-size charge corrections, 9 runs: 2 s each on 4 vCPUs, summing to 18 s.", "Its runs, timed or not, include those on the perfect crystal, and the semilocal search for the defect's structures."]}}